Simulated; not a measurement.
{"formula": "Mg2ScSbO6", "space_group": "R3", "property": "Seebeck coefficient against doping and temperature", "of": {"carriers": "holes"}, "method": {"name": "Boltzmann equation at a constant relaxation time, on HSE06's bands with spin–orbit coupling, as our own script fitted them to its levels and r²SCAN's", "program": "The DFT code and BoltzTraP2 26.3.1", "known_error": "In our only tests with gaps over 1 eV in r²SCAN, on three oxides and TiCoSb, whose gaps reach 2.2 eV, it fell short of all 14 measured coefficients, typically by a third."}, "notes": ["BoltzTraP2 interpolated the bands from 184 k-points that symmetry leaves distinct, and misses further points near the edges by about 2 meV.", "Each mass is that of one parabolic band with as many holes and the same conductivity or Seebeck coefficient.", "The values without an axis are for grains of all orientations side by side.", "While one sign of carrier conducts, the coefficient depends on how the relaxation time changes with energy, and not on its length. The second set of values has scattering in proportion to the density of states, which in doped crystals missed measurements by more, nearly always falling short, and sometimes had the wrong sign.", "Doping only moves the Fermi level in the static crystal's bands, which is crude at 10²¹ per cm³. Phonon drag and polarons are left out, and whether the crystal can be so doped or so heated isn't calculated.", "The remaining notes are on the crystal's structure and ground state.", "The gap in r²SCAN is typically 20 to 30% too narrow, by our tests."], "caution": "Some of these results are doubtful; see the notes after them.", "structure": {"cell": {"a": 5.205, "c": 14.033}, "sites": [["Mg", "3a", 0, 0, 0], ["Mg", "3a", 0, 0, 0.4952], ["Sc", "3a", 0, 0, 0.2098], ["Sb", "3a", 0, 0, 0.7025], ["O", "9b", 0.0339, 0.3464, 0.7706], ["O", "9b", 0.041, 0.6709, 0.275]], "relaxed_in": "r²SCAN", "starting_structure": "a calculated one from the Alexandria database"}, "values": {"net_doping_per_cm3": [1e+18, 1e+19, 1e+20, 1e+21], "seebeck_coefficient_microvolt_per_K": {"300 K": [786, 588, 390, 198], "600 K": [867, 669, 470, 274], "900 K": [904, 706, 508, 310]}, "seebeck_coefficient_with_scattering_by_density_of_states_microvolt_per_K": {"300 K": [721, 523, 326, 143], "600 K": [826, 627, 429, 236], "900 K": [881, 683, 485, 289]}, "seebeck_coefficient_by_axis_microvolt_per_K": {"a": {"300 K": [782, 583, 386, 192], "600 K": [860, 662, 464, 267], "900 K": [899, 701, 503, 305]}, "c": {"300 K": [793, 595, 397, 206], "600 K": [875, 677, 479, 282], "900 K": [910, 712, 514, 316]}}, "conductivity_over_relaxation_time_1e18_per_ohm_m_s": {"300 K": [0.0072, 0.072, 0.72, 6.5], "600 K": [0.0044, 0.044, 0.44, 4.2], "900 K": [0.0034, 0.033, 0.33, 3.2]}, "conductivity_over_relaxation_time_by_axis_1e18_per_ohm_m_s": {"a": {"300 K": [0.0064, 0.064, 0.63, 5.7], "600 K": [0.0037, 0.037, 0.37, 3.5], "900 K": [0.0027, 0.027, 0.27, 2.6]}, "c": {"300 K": [0.009, 0.09, 0.89, 8.1], "600 K": [0.0059, 0.059, 0.58, 5.6], "900 K": [0.0046, 0.046, 0.46, 4.5]}}, "fermi_level_below_the_valence_band_top_eV": {"300 K": [-0.18, -0.12, -0.06, 0.01], "600 K": [-0.42, -0.3, -0.18, -0.06], "900 K": [-0.68, -0.5, -0.32, -0.14]}, "conductivity_mass_in_electron_masses": {"300 K": [3.9, 3.9, 3.9, 4.3], "600 K": [6.3, 6.3, 6.4, 6.7], "900 K": [8.4, 8.4, 8.4, 8.7]}, "seebeck_mass_in_electron_masses": {"300 K": [9.7, 9.7, 9.7, 9.4], "600 K": [9.0, 9.0, 9.0, 8.9], "900 K": [8.0, 8.0, 8.0, 7.9]}, "highest_power_factor_over_relaxation_time_1e10_W_per_m_K2_s": {"300 K": 25, "600 K": 32, "900 K": 31}, "doping_at_that_power_factor_per_cm3": {"300 K": 1e+21, "600 K": 1e+21, "900 K": 1e+21}, "seebeck_coefficient_at_that_power_factor_microvolt_per_K": {"300 K": 198, "600 K": 274, "900 K": 310}, "gap_of_these_bands_eV": 5.69}, "ground_state": {"method": "r²SCAN", "program": "dft", "energy_above_hull_meV_per_atom": 0, "magnetic_order": "none"}, "notes_on_the_results": {"notes": ["The bands are r²SCAN's, corrected by a fit to HSE06's own levels at 46 k-points. Near the edges the fit misses a point that is left out of it by about 5 meV, on average.", "The bands have a gap of 5.69 eV, against a gap of 4.64 eV in r²SCAN with spin–orbit coupling.", "Within 0.3 eV of their top, the valence bands have maxima at a point near k = (0.21, 0.12, 0.06) (6 valleys), at Γ (one valley, 0.09 eV lower), at a point near k = (0.19, 0.26, 0.18) (6 valleys, 0.10 eV lower), at Γ (one valley, 0.12 eV lower) and further off at other points. Here k is in the reciprocal axes of the conventional cell. Valleys with a barrier of under 15 meV between them count as one.", "The highest power factor is sought among the dopings of 10¹⁷ to 10²¹ per cm³ that give the coefficient the carriers' own sign, and leave the Fermi level within 0.5 eV of the gap. At 300, 600 and 900 K it is still rising at one of those limits."]}, "run_times": {"this_property": ["r²SCAN+SOC single point with band energies, 6 runs (10 atoms, 98 k-points): from 7 s (bands at 60 k-points) to 14 s (bands at 84 k-points) on 16 vCPUs, summing to 56 s.", "Gaussian-process model of a hybrid's correction to the bands, 3 runs: 1 to 2 s each on 4 vCPUs (AMD EPYC), summing to 5 s.", "HSE06+SOC single point with band energies, 2 runs (10 atoms, 50 k-points, light settings): 65 s (bands at 20 k-points) and 94 s (bands at 16 k-points) on 16 vCPUs.", "BoltzTraP2, band interpolation and Boltzmann transport (10 atoms, 18 bands, 184 irreducible k-points): 12 s on 4 vCPUs (AMD EPYC).", "BoltzTraP2, band interpolation and search for valleys (10 atoms, 18 bands, 184 irreducible k-points): 5 s on 4 vCPUs (AMD EPYC).", "Together these used 59 vCPU-minutes."]}}